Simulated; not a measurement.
{"formula": "Ge2As2Te5", "space_group": "P-3m1", "property": "quasiparticle band gap", "method": {"name": "G₀W₀ from HSE06, without phonons or spin–orbit coupling, but for the values that name the coupling", "program": "dft", "known_error": "In our tests on six crystals whose gaps in r²SCAN are too narrow to start from, G₀W₀ from HSE06 without spin–orbit coupling was 0.1 to 0.5 eV wider than the measured gap."}, "notes": ["For the gap with spin–orbit coupling, each band edge is moved as the coupling moves it in r²SCAN.", "The DFT code gives the quasiparticle levels, and our own scripts extrapolate them in plane waves and k-points and interpolate them onto a denser mesh of k-points.", "Coordinates of k are in the reciprocal axes of the conventional cell.", "The remaining notes are on the crystal's structure and ground state.", "The ground state's two gaps alone don't show whether spin–orbit coupling has inverted the bands."], "structure": {"cell": {"a": 4.117, "c": 16.731}, "sites": [["Ge", "2d", "1/3", "2/3", 0.1054], ["As", "2c", 0, 0, 0.3182], ["Te", "1a", 0, 0, 0], ["Te", "2d", "1/3", "2/3", 0.4103], ["Te", "2d", "1/3", "2/3", 0.7925]], "relaxed_in": "r²SCAN+rVV10", "starting_structure": "a calculated one from the Materials Project"}, "values": {"band_gap_eV": 0.52, "gap_type": "indirect", "valence_top_at": "near k = (0, 0.2, 0.16)", "conduction_bottom_at": "near k = (0.05, 0.05, 0)", "least_direct_gap_eV": 0.64, "least_direct_gap_at": "near k = (0.05, 0.05, 0)", "numerical_error_eV": 0.07, "quasiparticle_weight_at_valence_top": 0.77, "quasiparticle_weight_at_conduction_bottom": 0.78, "gap_between_the_same_states_in_HSE06_eV": 0.51, "gap_between_the_same_states_with_bare_exchange_eV": 3.5, "band_gap_with_spin_orbit_eV": 0.43, "gap_type_with_spin_orbit": "indirect, but nearly direct", "conduction_bottom_with_spin_orbit_at": "Γ", "least_direct_gap_with_spin_orbit_eV": 0.49}, "ground_state": {"method": "r²SCAN+rVV10", "program": "dft", "energy_above_hull_meV_per_atom": 30, "band_gap_eV": 0.27, "band_gap_with_spin_orbit_eV": 0.16, "magnetic_order": "none"}, "notes_on_the_results": {"notes": ["At their nearest, the two edges' k-points lie 0.24 Å⁻¹ apart.", "On 72 k-points, with the screening and the empty bands cut off at 100 eV, G₀W₀'s gap is an unconverged 0.42 eV. Extrapolating the mesh, from 25 and 72 points, changes that by +0.01 eV. Extrapolating the basis, by runs with harder PAW files and cutoffs of up to 260 eV on a coarser mesh, and by a remainder that is fitted to higher cutoffs in small cells, changes it by +0.09 eV. An edge lies between the mesh's points, where the correction is interpolated. The numerical error is about ±0.07 eV, mostly from the basis.", "With the coupling, r²SCAN's least direct gap is 0.21 eV. Its bands are taken not to be inverted, since the states on the gap's two sides don't exchange their weights on the elements."]}, "run_times": {"this_property": ["G₀W₀@HSE06 quasiparticle energies with their ground state, 4 runs (9 atoms): from 15 s (4 k-points, 669 bands, 105 eV screening cutoff) to 1.8 min (4 k-points, 2,407 bands, 260 eV screening cutoff) on 16 vCPUs (AMD EPYC), summing to 2.9 min.", "G₀W₀@HSE06 quasiparticle energies with their ground state (9 atoms, 72 k-points, 627 bands, 100 eV screening cutoff): 80 s on 60 vCPUs (Intel Xeon).", "G₀W₀@HSE06 quasiparticle energies with their ground state (9 atoms, 4 k-points, 627 bands, 100 eV screening cutoff): 18 s on 4 vCPUs (AMD EPYC).", "r²SCAN+rVV10 single point with band energies, 2 runs (9 atoms, 144 k-points): 11 s (bands at 14 k-points) and 12 s (bands at 3 k-points) on 4 vCPUs (AMD EPYC).", "r²SCAN single point, 2 runs (9 atoms): 8 s (72 k-points) and 12 s (225 k-points) on 4 vCPUs (AMD EPYC).", "r²SCAN single point with band energies, 2 runs (9 atoms, 144 k-points): 7 s (bands at 101 k-points) and 8 s (bands at 96 k-points) on 16 vCPUs (AMD EPYC).", "r²SCAN single point with band energies, 4 runs (9 atoms): from 9 s (98 k-points, bands at 9 k-points) to 14 s (144 k-points, bands at 36 k-points) on 4 vCPUs (AMD EPYC), summing to 45 s.", "r²SCAN+SOC single point with band energies, 2 runs (9 atoms, 98 k-points): 8 s (bands at 9 k-points) and 10 s (with a search for the band edges over many further k-points) on 16 vCPUs (AMD EPYC).", "Together these used 2.4 vCPU-hours."]}}